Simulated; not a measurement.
{"formula": "KCeGeSe4", "space_group": "P2_1", "property": "magnetic ground state among collinear orders", "method": {"name": "r²SCAN+rVV10", "program": "dft", "known_error": "On compounds of Ce, Yb and the actinides in our tests, it told rightly whether a magnet has a net moment or is an antiferromagnet in 29 of 41, and gave moments to 30 of 43 that have no magnetic order."}, "notes": ["The moments are spins alone, and a site's is that within a sphere whose radius is about 0.4 of its atom's shortest bond.", "r²SCAN leaves the 4f electron of trivalent Ce at the Fermi level, which can make an insulator a metal. A partly filled 4f shell has several states in r²SCAN, and a calculation can end in one that is up to 0.1 eV per atom above the lowest.", "The moment on Ce is the spin alone, without the orbital moment, which opposes the spin and is usually larger."], "caution": "Some of these results are doubtful; see the notes after them.", "structure": {"cell": {"a": 6.866, "b": 7.031, "c": 8.885, "beta": 107.93}, "sites": [["K", "2a", 0.2461, 0, 0.4381], ["Ce", "2a", 0.2659, 0.0106, 0.9431], ["Ge", "2a", 0.2838, 0.4752, 0.1841], ["Se", "2a", 0.0779, 0.4228, 0.9208], ["Se", "2a", 0.0865, 0.4723, 0.3549], ["Se", "2a", 0.4678, 0.732, 0.7656], ["Se", "2a", 0.4886, 0.75, 0.22]], "relaxed_in": "r²SCAN+rVV10", "starting_structure": "a calculated one from the Materials Project"}, "values": {"magnetic_order": "ferromagnetic", "kind_of_order_is_decided_in_this_method": false, "net_moment_μB_per_formula_unit": 1.0, "magnetisation_T": 0.057, "site_moments_μB": {"Ce": 1.01}, "list_of_orders": [{"order": "parallel spins", "energy_meV_per_magnetic_atom": 0}, {"order": "spins opposed in none of the Ce–Ce pairs at 4.66 Å, all at 5.38 Å and all at 8.37 Å", "energy_meV_per_magnetic_atom": 0.0}, {"order": "spins opposed in none of the Ce–Ce pairs at 4.66 Å, all at 5.38 Å and none at 8.37 Å", "energy_meV_per_magnetic_atom": 0.1}, {"order": "spins opposed in half of the Ce–Ce pairs at 4.66 Å, half at 5.38 Å and half at 8.37 Å", "energy_meV_per_magnetic_atom": 0.3}, {"order": "spins opposed in all of the Ce–Ce pairs at 4.66 Å, all at 5.38 Å and none at 8.37 Å", "energy_meV_per_magnetic_atom": 0.6}]}, "ground_state": {"method": "r²SCAN+rVV10", "program": "dft", "energy_above_hull_meV_per_atom": 0}, "notes_on_the_results": {"notes": ["By their coarse meshes of k-points, the list's energies can be several meV off.", "The lowest orders that were compared lie within 1 meV per magnetic atom of each other, so in this method the crystal would order only below about 10 K, if at all, unless other pairs of spins couple more strongly.", "The magnetic order is undecided, since the lowest states are too close to rank with confidence. One of them has opposed spins and no net moment, and the values are for another.", "This is the lowest state found from 11 collinear starts. The list's distances and energies, per Ce, are from rougher runs with fewer k-points, on the structure relaxed from parallel spins. With the full k-points, and relaxed only where that promised a gain, the best other state lies 0.1 meV per Ce higher. In the rougher runs, an opposed order at +0.4 meV per Ce has a gap in r²SCAN+rVV10 that is 0.08 eV wider than parallel spins'. The list leaves out further states, from +0.6 up.", "Beside the open 4f shell of trivalent Ce, the gap in r²SCAN+rVV10 usually opens at the 4f levels, and one of this size was typically a third of HSE06's in our tests."]}}